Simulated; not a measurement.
{"formula": "Ba2SrMoO6", "space_group": "C2/m", "property": "large polarons", "method": {"name": "r²SCAN, by Fröhlich's model and Feynman's solution of it, from the band masses, the Born charges and the vibrations at Γ", "program": "dft", "known_error": "In our tests on six simple semiconductors and halides, the electrons' coupling lay within 20% of the value that follows from measurements in five (listed by Devreese, arXiv:cond-mat/0004497) and was half of it in CuCl (whose measured phonon we took from memory), and holes, edges of d or f bands and compounds of Pb, Bi or Po weren't tested."}, "notes": ["Masses are in electron masses, at the polar phonons' energy from each band edge, and α is the Fröhlich coupling. The model leaves out short-range forces, which can trap a carrier whatever its α.", "Here k is in the reciprocal vectors of the cell that is given.", "The remaining notes are on the crystal's structure and ground state.", "The gap in r²SCAN is typically 20 to 30% too narrow, by our tests."], "structure": {"cell": {"a": 10.422, "b": 6.023, "c": 6.133, "beta": 124.99}, "sites": [["Ba", "4i", 0.2476, 0, 0.7404], ["Sr", "2a", 0, 0, 0], ["Mo", "2d", 0, 0.5, 0.5], ["O", "4i", 0.2818, 0, 0.209], ["O", "8j", 0.0407, 0.2747, 0.3238]], "relaxed_in": "r²SCAN", "starting_structure": "a calculated one from the Alexandria database"}, "values": {"electron_frohlich_coupling": 3.07, "electron_polaron_binding_meV": 191, "electron_polaron_mass_m_e": 2.0, "hole_frohlich_coupling": 5.33, "hole_polaron_binding_meV": 343, "hole_polaron_mass_m_e": null, "mean_longitudinal_polar_phonon_meV": 60}, "ground_state": {"method": "r²SCAN", "program": "dft", "energy_above_hull_meV_per_atom": 0, "magnetic_order": "none"}, "notes_on_the_results": {"notes": ["ε∞ is 4.36 and ε₀ is 29.0, and 1/ε∞ − 1/ε₀, as a mean over directions, is 0.194. The longitudinal polar modes that screen most lie between 28 and 87 meV. One mean stands for them only roughly.", "Electrons, at the zone-boundary point k = (1, 0, 0): the conductivity mass is 0.96, and α uses ⟨√m⟩² = 1.0. Summed over the polar modes, α is 3.07, and with a mean phonon of 60 meV the length √(ħ/2mω) is 7.9 Å. The polaron is bound by 191 meV, and its mass is 2.0. By direction and band, the masses run from about 0.70 to 2.2 or more, so one mass stands for them only roughly. Another valley at the zone-boundary point k = (0.5, 0.5, −0.5), 0.05 eV further from the gap, is left out.", "Holes, at the zone-boundary point k = (0, 0, 0.5): the conductivity mass is 2.7, and α uses ⟨√m⟩² = 3.1. Summed over the polar modes, α is 5.33, and with a mean phonon of 59 meV the length √(ħ/2mω) is 4.6 Å. The polaron is bound by 343 meV, and its mass is 21. With the band's anisotropy, the coupling is taken to add to the polaron's mass as α = 6.20 would in a round band. By direction and band, the masses run from about 1.3 to 5.3 or more, so one mass stands for them only roughly. The polaron's mass counts as no value, since at so strong a coupling it rises steeply with any error in α, and the carrier may trap itself. Another valley at the zone-boundary point k = (1, 0, 0), 0.14 eV further from the gap, is left out."]}, "run_times": {"this_property": ["r²SCAN DFPT Γ-point phonons, permittivity and Born charges with their ground state (10 atoms, 105 k-points, further k-points of its own for the field's response): 23 s on 16 vCPUs (AMD EPYC).", "r²SCAN single point with band energies, 8 runs (10 atoms, 4×4×4 k-mesh): from 8 s (bands at 1 k-point) to 14 s (bands at 105 k-points) on 4 vCPUs (AMD EPYC), summing to 86 s.", "Together these used 12 vCPU-minutes."]}}